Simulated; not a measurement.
{"formula": "URhSi", "space_group": "Pnma", "property": "orbital make-up of the electronic states", "method": {"name": "r²SCAN, with Löwdin's projections of the states", "program": "our DFT code", "known_error": "In our tests on 61 crystals, our DFT code and VASP agreed within 0.05 eV on a centre and 1 point on a share nine times in ten, but another choice of orbitals often changes a share by 10 to 60% of itself, and typically moves a centre by 0.1 eV, or by 0.3 for an early metal's d and 0.7 for a metal's p."}, "notes": ["Our DFT code projects the states on free atoms' orbitals, made orthogonal by Löwdin's method, and our own script averages over energy, so counts and shares are approximate.", "A shell's centre is the mean energy of the middle 80% of its filled states, over all its element's atoms, and its marks are the means around their 10% and 90% points. Its count includes its share of the bonds, so a formally empty shell has one too.", "Energies are from the Fermi level, and states are counted down to −12 eV, or −17 for U 6d and Si 3p. A shell may have gaps between its marks, so its centre is a mean and needn't be a level. Weight in a distant band can pull a mark far out, and the centre too.", "In reality the 5f states of U are much changed by spin–orbit coupling and by correlation, which are left out, so their figures are only a rough guide.", "Densities of states are of both spins, and are converged to about 5%, except beside narrow peaks and in dips. Those at the Fermi level are averaged over about 0.1 eV, so beside a steep edge they take in its tail.", "The rest of the states lies in shells that aren't named, such as most elements' outer s, or in no orbital, as between the atoms. Most metals' empty p shells aren't projected on, so their neighbours' counts and shares take in part of that weight.", "The d shell of U is wide enough to take in part of the neighbours' states, so its weight in the filled states and at the Fermi level can be too high.", "The remaining notes are on the crystal's structure and ground state.", "A partly filled 5f shell has several states in r²SCAN, and a calculation can end in one that is up to 0.1 eV per atom above the lowest, with another gap and another ranking of the magnetic orders. In our tests, r²SCAN's volumes for metals with moments on uranium ran from 4% too small to 7% too large.", "DFT can miss strong correlation in the 5f bands of uranium, so the real states at the Fermi level may be quite different.", "r²SCAN can give a metal moments that are too large, or that the real one lacks, and can choose the wrong order."], "caution": "The crystal's structure or ground state is in some doubt; see the notes after the results.", "structure": {"cell": {"a": 7.245, "b": 4.231, "c": 7.071}, "sites": [["U", "4c", -0.0092, 0.25, 0.1715], ["Rh", "4c", 0.1352, 0.25, 0.5731], ["Si", "4c", 0.296, 0.25, 0.8911]], "relaxed_in": "r²SCAN", "starting_structure": "a calculated one from the Materials Project"}, "values": {"filled_shells": {"U 6d": {"electrons_per_atom": 2.8, "centre_eV": -2.92, "lower_mark_eV": -7.4, "upper_mark_eV": -0.6}, "U 5f": {"electrons_per_atom": 2.9, "centre_eV": -0.64, "lower_mark_eV": -2.6, "upper_mark_eV": -0.1}, "Rh 4d": {"electrons_per_atom": 8.2, "centre_eV": -3.23, "lower_mark_eV": -5.0, "upper_mark_eV": -1.5}, "Si 3p": {"electrons_per_atom": 2.5, "centre_eV": -3.33, "lower_mark_eV": -5.2, "upper_mark_eV": -0.8}}, "states_at_the_fermi_level_per_eV_per_atom": 0.94, "mean_states_per_eV_per_atom_in_ranges_from_the_fermi_level": {"−1.5 to 0 eV": 1.09, "−0.3 to 0 eV": 1.34, "0 to 0.3 eV": 0.61, "0 to 1.5 eV": 1.11}, "shares_at_the_fermi_level_percent": {"U 5f": 67, "Rh 4d": 12, "U 6d": 9, "Si 3p": 8, "the rest": 4}, "states_at_the_fermi_level_per_eV_per_atom_of_its_element": {"U 6d": 0.27, "U 5f": 1.89, "Rh 4d": 0.32, "Si 3p": 0.23}}, "ground_state": {"method": "r²SCAN", "program": "our DFT code", "energy_above_hull_meV_per_atom": 15, "magnetic_order": "antiferromagnetic"}, "notes_on_the_results": {"notes": ["Within 1.5 eV of the Fermi level the density of states, per eV and atom and averaged over about 0.1 eV, is highest (2.22) at the upper end of that range. Within 1.5 eV of the Fermi level it is lowest (0.51) at +0.80 eV.", "The remaining notes are on the crystal's structure and ground state.", "The ground state's moments on uranium are the spins alone, without the orbital moments that spin–orbit coupling brings. The real moments on uranium, and their order, may be quite different, and in many such metals they vanish."]}, "run_times": {"this_property": ["Our DFT code, r²SCAN single point with density of states (12 atoms, 225 k-points, 1,440-point k-mesh for the density of states, spin-polarised): 2.4 min on 16 vCPUs (AMD EPYC)."]}}